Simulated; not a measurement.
{"formula": "TmZn", "space_group": "Pm-3m", "property": "relaxed structure and ground state", "method": {"name": "r²SCANh", "program": "our DFT code", "in_general": "The crystal is relaxed with density functional theory in our DFT code, a plane-wave PAW code, using r²SCANh, a hybrid of r²SCAN with a tenth of exact exchange, with spin. DFT starts from a learned potential's guess (PET-MAD or PET-OMat) where that lies near the starting structure, and from the starting structure too where the guess goes far. A few collinear magnetic orders are tried wherever a moment survives, and the relaxation keeps the starting symmetry unless such an order lowers it. All this is at 0 K, for perfectly ordered crystals, without zero-point energy, spin–orbit coupling, a Hubbard U or long-range dispersion forces. Here r²SCAN relaxes each crystal first and searches its magnetic orders. r²SCANh then relaxes it again on a coarser k-mesh, and its energy is corrected to the usual mesh by the change that r²SCAN shows between the two. That leaves an error of about 2 meV per atom in an insulator, and up to 20 in a metal. Where both functionals give a crystal no moments and a gap of over 0.15 eV, and r²SCAN shows that the coarser mesh displaces its structure, that is corrected in the same way.", "caveats": ["Holding 4f in the core can leave false steps in formation energy against La and Lu, which keep it in the valence. We haven't measured them in r²SCANh. A frozen 4f shell overstates the lanthanides' contraction. In our r²SCAN tests against measured cells, insulators' volumes were typically 2% too large with Pr or Nd and 1 to 2% too small with Dy to Tm, against 0.5% too large with Y, La or Lu.", "Our PAW files hold the 4f electrons of Tm in the core, as those of a trivalent ion, so its 4f moments and levels are left out unless a method treats that shell by name."]}, "notes": ["Tm is calculated as trivalent, with its 4f electrons held in the core, so their moment and levels are left out. Its PAW file is pslibrary's, regenerated by Quantum ESPRESSO 7.5's atomic code with an added f projector that was set by agreement with VASP.", "Holding 4f in the core can leave false steps in formation energy against La and Lu, which keep it in the valence. We haven't measured them in r²SCANh. A frozen 4f shell overstates the lanthanides' contraction. In our r²SCAN tests against measured cells, insulators' volumes were typically 2% too large with Pr or Nd and 1 to 2% too small with Dy to Tm, against 0.5% too large with Y, La or Lu.", "r²SCANh began from r²SCAN's result, and ran on a coarser k-mesh. Its energy is corrected to the usual mesh by the change that r²SCAN shows between the two, which in a metal leaves it uncertain by 5 to 20 meV per atom."], "values": {"volume_Å3_per_atom": 21.36, "density_g_per_cm3": 9.11, "formation_energy_eV_per_atom": -0.395, "band_gap_eV": 0.0, "magnetic_order_without_4f_moments": "none"}, "structure": {"cell": {"a": 3.496}, "sites": [["Tm", "1a", 0, 0, 0], ["Zn", "1b", 0.5, 0.5, 0.5]], "relaxed_in": "r²SCANh", "starting_structure": "a measured one from the Crystallography Open Database", "before_relaxation": {"space_group": "Pm-3m", "cell": {"a": 3.514}, "sites": [["Tm", "1a", 0, 0, 0], ["Zn", "1b", 0.5, 0.5, 0.5]]}}, "measured": ["Measured at an unlisted temperature: a = 3.514 Å (Sov. J. Contemp. Phys. 25, 24, 1990; COD 1539463). The relaxed volume is 1.5% smaller."], "notes_on_the_results": {"notes": ["Relaxed TmZn: space group Pm-3m, 2 atoms in the primitive cell, 21.36 Å³ per atom, 9.11 g/cm³", "Neighbours: Tm has 8 Zn at 3.03 Å and 6 Tm at 3.50 Å. Zn has 8 Tm at 3.03 Å [cube]. The shortest Zn–Zn distance is 3.50 Å.", "Formation energy: −0.395 eV per atom, from hcp Tm (space group P6_3/mmc, with weak ferromagnetic 5d moments in r²SCANh) and hcp Zn (space group P6_3/mmc).", "Magnetism: no moments. Tm's 4f moment is left out, since its 4f electrons are held in the core. No lower state with moments came from a search in r²SCAN.", "r²SCAN had relaxed the crystal to 21.23 Å³ per atom.", "Band gap (r²SCANh): none, so it is a metal."]}, "run_times": {"this_calculation": ["The learned potential PET-OMat, first guess at the structure, which DFT may not use (2 atoms): 7 s on 4 vCPUs (Intel Xeon).", "Our DFT code, r²SCAN single point, 15 runs: from 1 s (2 atoms, 11×11×11 k-mesh) to 26 s (4 atoms, 864 k-points, spin-polarised, light settings) on 4 vCPUs, summing to 2.4 min.", "Our DFT code, r²SCAN relaxation, 2 runs (2 atoms): 20 s (2,000 k-points, 6 steps) and 22 s (5,324 k-points, 4 steps) on 4 vCPUs (Intel Xeon).", "Our DFT code, r²SCANh relaxation (2 atoms, 11×11×11 k-mesh, 4 steps): 3.1 min on 16 vCPUs (Intel Xeon).", "Together these used 63 vCPU-minutes."]}}